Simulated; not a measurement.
{"material": "amorphous SiO₂/largely crystalline HfO₂ with an oxide layer of C, at 3.6×10¹⁴ cations/cm²", "family": "thinner and thicker dipole layers between amorphous silica and largely crystalline hafnia", "design": {"dopant": "C", "codopant": null, "share": 50, "cations": 4}, "added_cations_1e14_per_cm2": {"C": 3.63}, "method": "Learned potentials made this structure. NEP89 quenched the two films, and PET-MAD relaxed them, and then, with every mass set to 25 u, melted the middle of the stack at 5000 K, held it at 3200 K for 4.5 ps, cooled it to 1400 K in 9 ps and then to 100 K, and relaxed it. r²SCAN at 500 eV (PAW, Γ point, dipole correction) then relaxed it for up to 12 steps, towards 0.12 eV/Å. Atoms tagged 0 stayed where the potentials put them, and those tagged 2 moved as one body. The undoped stacks' and crystalline oxides' values were calculated beforehand in the DFT code, with the same PAW files. A threshold shift is the vacuum step of a blank, which is the same stack with a layer of HfO₂, less this stack's. In trials with C alone, at eight cations a cell, no chain of bonds joined the silica to the hafnia in 12 of 16 cells. The shift of such a cell is that of two separate faces with the oxide between them, and not of a bonded gate stack. About half of the carbon was free CO₂. The blank's layer has as many cations as this one. What HSE06 adds to the blank is taken from a blank with eight. No cell was tested for whether bonds still join the silica to the hafnia.", "check_against_measurements": "At this dose the method failed its check. With La, Al and Y, mean shifts from the blank were 0.165 V off, where predicting no shift gives 0.166, though the three came out in the measured order. From the stack with no layer, which wasn't the check's zero, they were 0.05 V off. The measured values were interpolated or scaled from other doses, and the other elements and quantities are unchecked at this one. No measured shift was compared for C.", "limits": "There is no silicon channel, gate metal or fixed charge, and the layer was put at the interface by hand. The potentials have no explicit long-range electrostatics. PET-MAD's energies favour large dipoles more than r²SCAN's do, so it probably exaggerates differences between layers. The slab's free faces can set its gap. The melt's height is fixed by an assumed volume for each oxide, which the added thickness mostly repeats.", "note": "This is one small glass. Its step scatters from glass to glass by 0.6 to 1.2 V, depending on the layer, so only the mean of many is a prediction. A state's shares are as the DFT code divides it among the atoms, and another division would give other shares.", "zero_of_the_shifts": "The blank only adds HfO₂ to HfO₂, which should shift nothing, yet its vacuum step lies 0.21 ± 0.05 V from that of the stack with no layer, for an unknown cause. So the zero of these shifts is unsure by about that much, and those from the blank were mostly more negative than the measured ones.", "r2SCAN": {"vacuum_step_hafnia_less_silica_eV": -1.017, "slab_gap_eV": 4.468, "highest_filled_state_shares": {"O": 0.95, "Si": 0.0, "Hf": 0.05, "C": 0.0}, "lowest_empty_state_shares": {"O": 0.4, "Si": 0.0, "Hf": 0.6, "C": 0.0}, "threshold_shift_V": -0.397, "largest_force_left_eV_per_angstrom": 0.688, "dopants": {"C": {"effective_coordination_number": 2.23, "oxygen_bond_angstrom": 1.193, "share_of_its_oxygens_on_Si": 0.11, "share_of_its_oxygens_on_Hf": 0.22}}, "Si_O_Si_bridges": 47, "oxygens_on_one_Si": 2, "O_O_bonds": 0}, "structure_from_the_learned_potentials": {"cell_angstrom": [10.5, 10.5, 28.0], "elements": "O O O O O Si Si Si Si O Si Si O O O O O O O O Si Si O O Si Si O O O O Si O O Si Si O O Si O O Si Si Si Si O Si O O O O O O Si Si O O O Si O O O O O Si O O O O O Si O O Hf O Hf Hf Hf Hf O O O O O O O O O O O Hf O O O O O O O O O O O O O O Hf Hf Hf O O O O O Hf Hf Hf O O O O O Hf Hf Hf Hf Hf Hf O Hf O Hf Hf O O O O O Hf Hf O O Hf O O O O C O O O C C O O O C O", "tags": "011010011110010011100101011000111100001111111011100001110000000000111001221111211121211221222121121212211212212121211212122122221122111121222112111111111111", "positions_angstrom": [[1.5, 6.109, 8.393], [8.739, 2.055, 11.707], [0.057, 9.326, 12.04], [9.453, 1.032, 5.066], [0.744, 6.813, 11.797], [4.208, 8.184, 6.072], [9.647, 2.476, 5.861], [9.716, 6.336, 11.46], [1.098, 8.329, 11.277], [4.543, 10.225, 10.956], [6.921, 4.451, 9.288], [3.072, 6.487, 8.26], [7.533, 4.379, 7.763], [9.403, 4.841, 12.026], [8.498, 3.562, 5.448], [2.8, 2.696, 7.386], [2.071, 1.522, 9.593], [0.461, 3.2, 10.807], [4.452, 9.477, 13.406], [9.347, 2.106, 7.424], [7.524, 4.675, 6.176], [9.355, 3.464, 11.135], [7.769, 8.031, 7.505], [2.83, 4.127, 9.712], [6.704, 9.218, 7.535], [0.234, 7.049, 8.766], [8.743, 7.45, 12.159], [3.265, 4.152, 5.301], [8.193, 6.123, 5.792], [9.105, 8.671, 5.265], [2.017, 2.895, 10.454], [4.66, 5.149, 11.509], [9.179, 0.655, 9.565], [4.21, 3.882, 10.611], [9.963, 10.041, 5.578], [0.976, 9.902, 5.058], [5.645, 8.907, 6.35], [2.952, 1.328, 8.25], [6.626, 1.092, 10.169], [3.351, 2.763, 11.512], [8.99, 9.053, 12.492], [4.183, 8.956, 11.864], [8.118, 0.843, 10.782], [5.108, 6.443, 10.609], [9.664, 6.344, 9.802], [2.338, 2.895, 5.829], [8.024, 9.929, 11.525], [3.836, 6.764, 9.664], [6.466, 5.968, 9.798], [3.351, 7.867, 7.425], [0.69, 3.065, 5.697], [9.98, 10.101, 7.2], [4.397, 5.188, 5.94], [5.418, 0.117, 9.661], [5.961, 9.239, 8.987], [5.205, 7.729, 11.587], [5.934, 4.643, 5.736], [2.359, 10.478, 5.674], [3.961, 5.355, 7.508], [3.424, 9.337, 5.252], [2.252, 0.192, 7.306], [2.692, 1.472, 5.079], [4.458, 0.77, 8.514], [8.807, 7.499, 6.398], [10.143, 7.243, 7.262], [4.354, 6.725, 5.325], [0.825, 8.32, 9.647], [8.222, 3.832, 10.032], [5.53, 3.59, 9.653], [9.003, 0.622, 7.982], [7.481, 0.161, 7.552], [2.619, 8.65, 11.683], [3.983, 4.964, 22.513], [5.133, 3.213, 22.938], [0.709, 9.837, 17.673], [7.2, 5.009, 18.562], [8.036, 8.289, 18.697], [8.76, 0.063, 15.651], [10.383, 3.222, 22.942], [1.826, 10.242, 19.382], [6.199, 5.405, 16.962], [9.52, 1.918, 15.467], [2.691, 3.22, 22.888], [6.676, 3.177, 19.298], [5.453, 4.964, 21.124], [1.646, 1.357, 17.236], [9.865, 8.79, 18.638], [5.452, 8.466, 21.121], [10.379, 10.221, 22.936], [5.862, 10.273, 17.323], [7.938, 10.22, 22.887], [7.98, 8.469, 20.93], [5.454, 1.467, 21.119], [2.284, 8.613, 17.376], [2.688, 10.217, 22.884], [7.158, 1.283, 16.955], [3.28, 5.404, 16.527], [2.732, 1.472, 20.929], [6.446, 2.83, 14.137], [2.73, 8.471, 20.924], [5.165, 8.443, 17.725], [5.13, 10.216, 22.934], [5.128, 6.714, 22.936], [8.666, 5.143, 15.152], [4.704, 6.654, 16.746], [1.318, 10.222, 21.411], [2.839, 1.686, 18.834], [7.981, 4.968, 20.932], [10.379, 6.718, 22.938], [4.589, 7.874, 14.962], [7.936, 6.722, 22.887], [7.646, 9.165, 16.885], [6.572, 3.216, 21.412], [7.975, 1.659, 18.767], [1.322, 3.222, 21.413], [4.24, 0.216, 18.475], [1.258, 6.36, 19.287], [7.983, 1.472, 20.931], [6.987, 10.244, 19.198], [7.94, 3.22, 22.888], [2.71, 4.975, 18.379], [3.981, 8.465, 22.51], [9.231, 8.469, 22.515], [10.309, 5.07, 18.892], [6.568, 6.716, 21.412], [9.234, 4.968, 22.516], [2.687, 6.721, 22.88], [3.986, 1.466, 22.512], [0.786, 4.56, 17.263], [0.067, 2.609, 16.94], [6.569, 10.217, 21.412], [0.202, 8.471, 21.125], [1.273, 3.286, 19.327], [3.872, 6.629, 18.691], [6.672, 6.772, 19.36], [8.975, 3.52, 18.239], [9.235, 1.471, 22.516], [3.436, 8.691, 18.886], [0.204, 1.475, 21.125], [2.732, 4.966, 20.927], [1.316, 6.72, 21.408], [9.712, 0.994, 18.018], [10.466, 9.774, 15.868], [0.202, 4.97, 21.123], [8.565, 9.561, 13.95], [4.76, 9.071, 14.616], [8.838, 6.262, 18.3], [2.048, 1.137, 13.691], [5.219, 9.995, 15.363], [7.704, 5.551, 14.654], [1.806, 2.065, 14.324], [3.815, 3.329, 18.517], [4.62, 2.352, 15.481], [1.548, 3.004, 14.969], [5.533, 2.598, 14.811], [6.74, 5.97, 14.162]]}, "structure_after_r2SCAN": {"cell_angstrom": [10.5, 10.5, 28.0], "elements": "O O O O O Si Si Si Si O Si Si O O O O O O O O Si Si O O Si Si O O O O Si O O Si Si O O Si O O Si Si Si Si O Si O O O O O O Si Si O O O Si O O O O O Si O O O O O Si O O Hf O Hf Hf Hf Hf O O O O O O O O O O O Hf O O O O O O O O O O O O O O Hf Hf Hf O O O O O Hf Hf Hf O O O O O Hf Hf Hf Hf Hf Hf O Hf O Hf Hf O O O O O Hf Hf O O Hf O O O O C O O O C C O O O C O", "tags": "011010011110010011100101011000111100001111111011100001110000000000111001221111211121211221222121121212211212212121211212122122221122111121222112111111111111", "positions_angstrom": [[1.5, 6.109, 8.393], [8.737, 2.009, 11.712], [0.114, 9.255, 11.983], [9.453, 1.032, 5.066], [0.769, 6.725, 11.739], [4.208, 8.184, 6.072], [9.647, 2.476, 5.861], [9.738, 6.269, 11.404], [1.155, 8.246, 11.255], [4.556, 10.166, 11.003], [6.916, 4.402, 9.282], [3.072, 6.487, 8.26], [7.533, 4.379, 7.763], [9.39, 4.792, 11.986], [8.498, 3.562, 5.448], [2.8, 2.696, 7.386], [2.062, 1.503, 9.583], [0.455, 3.153, 10.804], [4.498, 9.19, 13.496], [9.347, 2.106, 7.424], [7.524, 4.675, 6.176], [9.347, 3.405, 11.119], [7.769, 8.031, 7.505], [2.813, 4.107, 9.708], [6.704, 9.218, 7.535], [0.232, 7.032, 8.756], [8.765, 7.388, 12.069], [3.265, 4.152, 5.301], [8.193, 6.123, 5.792], [9.105, 8.671, 5.265], [2.012, 2.868, 10.452], [4.661, 5.117, 11.493], [9.164, 0.627, 9.566], [4.198, 3.856, 10.599], [9.963, 10.041, 5.578], [0.976, 9.902, 5.058], [5.645, 8.907, 6.35], [2.952, 1.328, 8.25], [6.616, 1.039, 10.2], [3.347, 2.732, 11.498], [9.063, 8.964, 12.432], [4.229, 8.867, 11.901], [8.114, 0.795, 10.797], [5.127, 6.401, 10.591], [9.668, 6.28, 9.753], [2.338, 2.895, 5.829], [8.057, 9.89, 11.56], [3.849, 6.736, 9.657], [6.481, 5.918, 9.787], [3.351, 7.867, 7.425], [0.69, 3.065, 5.697], [9.98, 10.101, 7.2], [4.397, 5.188, 5.94], [5.394, 0.084, 9.684], [5.947, 9.225, 8.978], [5.28, 7.683, 11.55], [5.934, 4.643, 5.736], [2.359, 10.478, 5.674], [3.961, 5.355, 7.508], [3.424, 9.337, 5.252], [2.252, 0.192, 7.306], [2.692, 1.472, 5.079], [4.458, 0.77, 8.514], [8.807, 7.499, 6.398], [10.143, 7.243, 7.262], [4.354, 6.725, 5.325], [0.844, 8.284, 9.632], [8.206, 3.756, 10.017], [5.515, 3.552, 9.636], [9.003, 0.622, 7.982], [7.481, 0.161, 7.552], [2.674, 8.537, 11.674], [4.787, 4.329, 22.322], [5.937, 2.578, 22.746], [1.467, 9.202, 17.405], [7.976, 4.405, 18.37], [8.818, 7.678, 18.519], [9.462, -0.38, 15.613], [11.187, 2.588, 22.75], [2.561, 9.595, 19.166], [6.949, 4.824, 16.798], [10.28, 1.442, 15.324], [3.495, 2.586, 22.697], [7.461, 2.565, 19.112], [6.258, 4.33, 20.932], [2.404, 0.718, 17.034], [10.645, 8.171, 18.42], [6.256, 7.831, 20.93], [11.184, 9.587, 22.745], [6.589, 9.634, 17.146], [8.742, 9.586, 22.696], [8.784, 7.835, 20.738], [6.258, 0.833, 20.927], [3.043, 7.993, 17.126], [3.492, 9.583, 22.693], [7.864, 0.69, 16.804], [4.089, 4.716, 16.289], [3.536, 0.838, 20.738], [6.849, 2.6, 14.219], [3.534, 7.837, 20.733], [5.9, 7.804, 17.495], [5.934, 9.582, 22.743], [5.932, 6.08, 22.745], [9.226, 4.743, 14.945], [5.441, 6.051, 16.464], [2.122, 9.588, 21.22], [3.6, 1.03, 18.643], [8.785, 4.334, 20.741], [11.183, 6.084, 22.746], [5.055, 7.422, 14.76], [8.74, 6.088, 22.696], [8.366, 8.573, 16.742], [7.376, 2.582, 21.22], [8.727, 1.045, 18.601], [2.126, 2.588, 21.222], [4.997, -0.447, 18.338], [2.058, 5.741, 19.1], [8.787, 0.837, 20.739], [7.757, 9.627, 19.03], [8.744, 2.585, 22.697], [3.5, 4.327, 18.144], [4.785, 7.831, 22.319], [10.035, 7.835, 22.324], [11.091, 4.469, 18.733], [7.372, 6.082, 21.221], [10.038, 4.334, 22.325], [3.491, 6.087, 22.689], [4.79, 0.832, 22.321], [1.569, 3.969, 17.094], [0.862, 2.024, 16.808], [7.373, 9.583, 21.22], [1.006, 7.837, 20.934], [2.037, 2.629, 19.121], [4.629, 5.994, 18.417], [7.448, 6.152, 19.17], [9.772, 2.898, 18.092], [10.039, 0.837, 22.325], [4.166, 8.045, 18.666], [1.008, 0.84, 20.934], [3.536, 4.332, 20.736], [2.121, 6.086, 21.217], [10.43, 0.36, 17.763], [11.128, 9.179, 15.633], [1.006, 4.336, 20.932], [8.774, 9.367, 13.94], [5.124, 8.65, 14.53], [9.622, 5.649, 18.125], [2.173, 0.717, 13.212], [5.744, 9.495, 15.245], [8.233, 5.226, 14.601], [2.207, 1.586, 13.976], [4.579, 2.673, 18.341], [5.122, 1.803, 15.572], [2.246, 2.473, 14.742], [5.989, 2.208, 14.905], [7.24, 5.734, 14.249]]}, "run_times": ["melt and quench of 2 cells with the learned potential PET-MAD, 64 runs (156 atoms): 2,138 to 4,787 s each on 4 vCPUs (AMD EPYC, Intel Xeon).", "r²SCAN relaxation, 121 runs (156 atoms): 128 to 679 s each on 16 vCPUs (AMD EPYC, Intel Xeon).", "HSE06 single point, 3 runs (156 atoms): 426 to 552 s each on 16 vCPUs (AMD EPYC)."]}